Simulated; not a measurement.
{"formula": "Ni8Ge2As", "space_group": "Immm", "property": "relaxed structure and formation energy", "method": {"name": "r²SCAN", "program": "dft", "known_error": "On alloys and other crystals with few anions or none in our tests, it missed measured formation enthalpies by 0.05 eV per atom and volumes by 1.5% on average. Its competing phases and elements may have used any of our builds. Put on one zero, their energies agreed within 0.13 meV per atom in nine of ten, but about one magnetic run in fifty ended in another state."}, "notes": ["A learned potential took the relaxation's first steps, and DFT finished it. No distortion of lower symmetry was looked for, except any that an order of spins or orbitals brings, so the crystal may be unstable against one.", "The hull is built from a list of measured and predicted phases of these elements, in the same method. Most of those were relaxed by a learned potential and then loosely by DFT, which in a few left the potential's cell as it was.", "In our tests the cohesive energies of 22 transition metals missed by 0.4 eV per atom on average, and a compound carries its elements' errors in proportion.", "The states at the Fermi level are averaged over about 0.1 eV.", "A label such as Ni1 counts that element's sites, in the structure's order.", "The formation energy is relative to ferromagnetic fcc Ni, diamond Ge and black As (not its usual form).", "Our list of phases has no other structure of this formula, so none was compared."], "values": {"formation_energy_eV_per_atom": -0.176, "energy_above_hull_meV_per_atom": 70, "cohesive_energy_eV_per_atom": 4.53, "band_gap_eV": 0.0, "states_at_fermi_level_per_eV_per_atom": 0.5, "unenhanced_sommerfeld_coefficient_mJ_per_K2_per_mol_of_atoms": 1.18, "density_g_per_cm3": 8.98, "volume_Å3_per_atom": 11.6, "magnetic_order": "none", "dimensions_of_bonding": 3, "is_polar": false, "nearest_neighbours_Å": {"Ni–Ge": 2.34, "Ni–As": 2.45}, "neighbours": {"Ni1": "2 Ge at 2.34 Å, 7 Ni (2 at 2.51, 4 at 2.54 and 1 at 2.65 Å) and 2 As at 2.64 Å", "Ni2": "2 As at 2.45 Å, 8 Ni at 2.51 Å and 2 Ge at 2.58 Å", "Ni3": "3 Ge (2 at 2.38 and 1 at 2.42 Å), 1 As at 2.45 Å and 8 Ni (7 at 2.51 to 2.64 and 1 at 3.03 Å)", "Ge": "10 Ni at 2.34 to 2.58 Å", "As": "12 Ni (8 at 2.45 and 4 at 2.64 Å) [AsNi₁₂ cuboctahedron]"}, "shortest_distances_of_other_pairs_Å": {"Ge–Ge": 3.67}, "lowest_mixture_of_other_formulas": [{"formula": "Ni3Ge", "space_group": "Pm-3m", "share_of_atoms": 0.727, "formation_energy_eV_per_atom": -0.244, "structure_is_from": "the Materials Project"}, {"formula": "Ni12As5", "space_group": "I4/m", "share_of_atoms": 0.189, "formation_energy_eV_per_atom": -0.224, "structure_is_by_analogy": true}, {"formula": "Ni11As8", "space_group": "P4_12_12", "share_of_atoms": 0.084, "formation_energy_eV_per_atom": -0.309, "structure_is_from": "the Materials Project"}], "energy_above_that_mixture_meV_per_atom": 70}, "structure": {"cell": {"a": 3.666, "b": 6.464, "c": 10.764}, "sites": [["Ni", "4g", 0, 0.2949, 0], ["Ni", "4i", 0, 0, 0.1515], ["Ni", "8l", 0, 0.2342, 0.3377], ["Ge", "4j", 0.5, 0, 0.3205], ["As", "2b", 0, 0.5, 0.5]], "relaxed_in": "r²SCAN", "before_relaxation": {"source": "a calculated one from the Alexandria database", "space_group": "Immm", "cell": {"a": 3.715, "b": 6.571, "c": 10.824}, "sites": [["Ni", "4g", 0, 0.3001, 0], ["Ni", "4i", 0, 0, 0.1474], ["Ni", "8l", 0, 0.2315, 0.3379], ["Ge", "4j", 0.5, 0, 0.3176], ["As", "2b", 0, 0.5, 0.5]]}}, "notes_on_the_results": {"notes": ["No lower state came from starting with parallel spins."]}, "run_times": {"relaxation_and_ground_state": ["The learned potential PET-OMat, first guess at the structure, which DFT may not use (11 atoms): 12 s on 4 vCPUs (AMD EPYC).", "r²SCAN single point, 4 runs (11 atoms): from 14 s (240 k-points, light settings) to 30 s (240 k-points, spin-polarised, light settings) on 4 vCPUs (Intel Xeon), summing to 87 s.", "r²SCAN single point (11 atoms, 800 k-points): 12 s on 16 vCPUs (Intel Xeon).", "r²SCAN relaxation (11 atoms, 300 k-points, 6 steps): 13 s on 16 vCPUs (Intel Xeon).", "r²SCAN single point with band energies (11 atoms, 432 k-points, bands at 281 k-points): 18 s on 16 vCPUs (Intel Xeon).", "Together these used 18 vCPU-minutes."]}}